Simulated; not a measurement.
{"formula": "Na2S", "space_group": "Fm-3m", "property": "point defect", "of": {"defect": "interstitial H"}, "method": {"name": "HSE06 supercell at one k-point, with the atoms held where r²SCAN left them after a search in PBEsol, and corrected for its size", "program": "VASP 6.6.1, with our DFT code for the band gap and the permittivities, and pydefect 0.10.1 for the correction"}, "notes": ["Charges from +1 to −1 were calculated, in a supercell of 48 atoms whose images lie 11.3 Å apart. There, at one mean-value k-point, away from Γ, VASP relaxed nine defect structures with PBEsol, and then, with r²SCAN, the best at each charge that the defect held. A relaxation stops, often at its first step in the second functional, once it is predicted to gain under 4 meV more in the first or 8 meV in the second, and that gain is counted. One that runs out of steps may have up to 50 meV left. The size correction (after Kumagai and Oba) uses a static permittivity of 6.2.", "Only the nearest neighbours are listed, so longer bonds may be left out.", "The remaining notes are on the crystal's structure and ground state.", "The gap in r²SCAN is typically 20 to 30% too narrow, by our tests."], "caution": "Some of these results are doubtful; see the notes after them.", "structure": {"cell": {"a": 6.509}, "sites": [["Na", "8c", 0.25, 0.25, 0.25], ["S", "4a", 0, 0, 0]], "relaxed_in": "r²SCAN", "starting_structure": "a measured one from the Crystallography Open Database"}, "values": {"host_band_gap_eV": 3.53, "stable_charges": null, "transition_levels": [{"charges": "+1/-1", "above_valence_band_eV": null, "below_conduction_band_eV": null}]}, "ground_state": {"method": "r²SCAN", "program": "our DFT code", "energy_above_hull_meV_per_atom": 0, "magnetic_order": "none"}, "notes_on_the_results": {"notes": ["VASP then ran HSE06 on three of the defect's structures and on the perfect cell, with the atoms held. Those are the states that were stable in r²SCAN or might become so, and the hybrid hasn't tested any other charge. The valence-band top is the perfect cell's highest level, moved by r²SCAN's step from its k-point to the true top, and the gap of 3.5 eV is HSE06's by our DFT code.", "As the Fermi level rises through the gap, the defect's charge seems to go from +1 to −1. (+1/−1) isn't settled: at a charge of 0, the study in r²SCAN, with self-interaction taken out, traps its electron, and the hybrid binds it less than that study does, and by under 0.6 eV if at all, on a structure from that study. Whatever that state's energy, the charges +1 and −1 cross 2.45 eV above the valence-band top and 1.08 eV below the conduction-band bottom, so the donor level is at least that deep. The charge of −1 may not be stable at all, since the state at a charge of 0 may lie lower.", "Counting from the valence-band top, the study from r²SCAN's energies, in the same gap, has (+1/0) at 2.02 eV; (0/−1) unsettled at 2.69 eV. That study's energy at a charge of 0 isn't plain r²SCAN's, whose self-interaction tends to spread a carrier. The trapped electron's energy is taken from its orbital, as calculated in the same structure without that carrier.", "At a charge of +1, it has 1 S at 1.35 Å. At a charge of −1, it has 8 Na at 2.64 Å.", "With self-interaction taken out, the study in r²SCAN traps an electron 1.51 eV from the conduction-band bottom, at a charge of 0. Methods can differ by half an eV or more on such a carrier, even on one structure.", "These further numbers aren't settled. A state at a charge of 0 isn't counted, since a carrier is bound less than in r²SCAN with its self-interaction taken out. If it is counted, then by HSE06's own states, at +1, 0 and −1, the metastable (+1/0) lies 0.45 eV below the conduction-band bottom.", "HSE06 often makes so wide a gap too narrow, by a few tenths of an eV or, in the widest, by over 2 eV, so levels may lie further from one edge or both than is given, and one just inside the true gap may be missed.", "The remaining notes are on the crystal's structure and ground state.", "Learned potentials relaxed some other structures of this formula and put them higher, and DFT didn't calculate them, so one may still be lower."], "on_the_method": {"known_error": "This sort of defect wasn't checked systematically, but donors' levels deeper than 0.1 eV were 0.3 eV from measured ones on average, and anion vacancies' 0.5 eV."}}, "run_times": {"this_property": ["Our DFT code, r²SCAN single point (3 atoms, 5×5×5 k-mesh): 5 s on 4 vCPUs (AMD EPYC).", "Our DFT code, HSE06 single point with band energies (3 atoms, 4×4×4 k-mesh, bands at 1 k-point): 8 s on 16 vCPUs (AMD EPYC).", "Our DFT code, r²SCAN single point with band energies (3 atoms, 7×7×7 k-mesh, bands at 4 k-points): 5 s on 4 vCPUs (AMD EPYC).", "Our DFT code, r²SCAN DFPT Γ-point phonons, permittivity and Born charges with their ground state (3 atoms, 5×5×5 k-mesh, further k-points of its own for the field's response): 16 s on 4 vCPUs (Intel Xeon).", "pydefect, finite-size charge corrections, 14 runs: 2 to 4 s each on 4 vCPUs, summing to 42 s.", "Its runs, timed or not, include those on the perfect crystal, and the semilocal search for the defect's structures."]}}